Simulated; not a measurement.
{"formula": "Ni6CuAl", "space_group": "P4/mmm", "property": "magnetic moments under pressure", "method": {"name": "r²SCAN, from cells of slightly less and more volume with the shape and atoms relaxed, at 0 K", "program": "dft", "known_error": "In our tests of r²SCAN on three strongly magnetic metals, the net moment's fall with pressure was within 12% of the measured one in two of them, but three times too small in YFe₂, and in 29 crystals whose d ln m/d ln V was 1 or more, another meta-GGA found no magnetic order in half, and typically differed by a factor of two in the rest."}, "notes": ["The remaining notes are on the crystal's structure and ground state.", "r²SCAN can give a metal moments that are too large, or that the real one lacks, and can choose the wrong order."], "structure": {"cell": {"a": 3.51, "c": 7.044}, "sites": [["Ni", "1a", 0, 0, 0], ["Ni", "1b", 0, 0, 0.5], ["Ni", "4i", 0, 0.5, 0.2484], ["Cu", "1c", 0.5, 0.5, 0], ["Al", "1d", 0.5, 0.5, 0.5]], "relaxed_in": "r²SCAN", "starting_structure": "a calculated one from the Materials Project"}, "values": {"log_moment_slope_with_log_volume": 1.06, "hydrostatic_bulk_modulus_GPa": 203}, "ground_state": {"method": "r²SCAN", "program": "dft", "energy_above_hull_meV_per_atom": 38, "magnetic_order": "ferromagnetic"}, "notes_on_the_results": {"notes": ["With 2% less and more volume (steps of 0.02 in ln V), and the shape and atoms relaxed, in the same magnetic order, the pressure changes by +4.24 and −3.86 GPa, which is a bulk modulus of 203 GPa. Each 1% of volume changes a by 0.34% and c by 0.33%.", "The integral of the spin density's size, which is 0.46 μB per atom, changes by −2.14% when squeezed and by +2.12% when stretched, so d ln m/d ln V is 1.06. The net moment changes by −0.049 and +0.047 μB per formula unit."]}, "run_times": {"this_property": ["r²SCAN relaxation in a fixed cell, 7 runs (8 atoms, 980 k-points, spin-polarised): from 13 s (1 step) to 21 s (2 steps) on 16 vCPUs (Intel Xeon), summing to 2.0 min."]}}